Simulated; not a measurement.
{"formula": "(B2H4Br2)(H2)", "space_group": "P-1", "property": "band gap", "method": {"name": "HSE06, without phonons or spin–orbit coupling, but for the values that name the coupling", "program": "dft", "known_error": "In our tests on crystals of molecules or rare-gas atoms, HSE06's gap was 2 to 4.6 eV narrower than our G₀W₀'s and 3.8 narrower than one measured band gap, though 0.3 above one edge of absorption."}, "notes": ["HSE06's band edges were sought on its k-mesh, at points where the ground state's bands lie at or near their edges, and where its own levels pointed to a narrower gap. So a place that symmetry doesn't fix is usually taken from those bands, and is only rough.", "Coordinates of k are in the reciprocal axes of the conventional cell."], "structure": {"cell": {"a": 4.337, "b": 4.865, "c": 7.564, "alpha": 75.08, "beta": 77.21, "gamma": 88.5}, "sites": [["B", "2i", 0.1434, 0.3704, 0.0042], ["H", "2i", 0.1379, 0.6263, 0.0359], ["H", "2i", 0.3417, 0.3677, 0.8693], ["H", "2i", 0.4745, 0.4337, 0.4904], ["Br", "2i", 0.141, 0.0858, 0.2378]], "relaxed_in": "r²SCAN+rVV10", "starting_structure": "a calculated one from the Open Quantum Materials Database"}, "values": {"band_gap_eV": 5.16, "gap_type": "indirect", "valence_top_at": "near k = (0.12, 0.35, −0.3)", "conduction_bottom_at": "zone-boundary point k = (0, 0.5, 0)", "least_direct_gap_eV": 5.2, "least_direct_gap_at": "near k = (0.05, 0.4, −0.26)", "band_gap_with_spin_orbit_eV": 5.13}, "ground_state": {"method": "r²SCAN+rVV10", "program": "dft", "energy_above_hull_meV_per_atom": 0, "band_gap_eV": 4.32, "magnetic_order": "none"}, "notes_on_the_results": {"notes": ["The gap with spin–orbit coupling is HSE06's, less the 0.03 eV that the coupling takes from the gap in r²SCAN on this structure."]}, "run_times": {"this_property": ["HSE06 single point with band energies (10 atoms, 40 k-points, bands at 6 k-points): 12 s on 16 vCPUs (Intel Xeon).", "r²SCAN single point (10 atoms, 72 k-points): 7 s on 4 vCPUs (Intel Xeon).", "r²SCAN single point (10 atoms, 280 k-points): 6 s on 16 vCPUs (Intel Xeon).", "r²SCAN single point with band energies (10 atoms, 72 k-points, bands at 251 k-points): 7 s on 16 vCPUs (Intel Xeon).", "r²SCAN single point with band energies, 2 runs (10 atoms, 72 k-points): 9 s (bands at 52 k-points) and 10 s (bands at 30 k-points) on 4 vCPUs (Intel Xeon).", "r²SCAN+SOC single point with band energies (10 atoms, 72 k-points, with a search for the band edges over many further k-points): 6 s on 16 vCPUs (Intel Xeon).", "Together these used 10 vCPU-minutes.", "Of these, the runs added for a study of the band edges with spin–orbit coupling (methods run: r²SCAN, r²SCAN+SOC) used 6.8 vCPU-minutes.", "A calculation may also rest on runs that weren't added for it."]}}